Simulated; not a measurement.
{"formula": "K2SO4", "space_group": "Pnma", "property": "relaxed structure and ground state", "method": {"name": "SCAN", "program": "VASP 6.6.1", "in_general": "The crystal is relaxed with density functional theory in VASP, a plane-wave PAW code, using SCAN, a meta-GGA functional, with spin. DFT starts from a learned potential's guess (PET-MAD or PET-OMat) where that lies near the starting structure, and from the starting structure too where the guess goes far. A few collinear magnetic orders are tried wherever a moment survives, and the relaxation keeps the starting symmetry unless such an order lowers it. All this is at 0 K, for perfectly ordered crystals, without zero-point energy, spin–orbit coupling, a Hubbard U or long-range dispersion forces. VASP gives the energies, forces and stresses, and our own optimiser moves the atoms and the cell, with the stress corrected for the finite cutoff."}, "structure": {"cell": {"a": 7.423, "b": 5.702, "c": 9.978}, "sites": [["K", "4c", 0.0142, 0.25, 0.2011], ["K", "4c", 0.3286, 0.25, 0.9091], ["S", "4c", 0.2654, 0.25, 0.5801], ["O", "4c", 0.2038, 0.25, 0.4386], ["O", "4c", 0.4636, 0.25, 0.5868], ["O", "8d", 0.1935, 0.0382, 0.6475]], "relaxed_in": "SCAN", "starting_structure": "a measured one from the Crystallography Open Database", "before_relaxation": {"space_group": "Pnma", "cell": {"a": 7.478, "b": 5.77, "c": 10.071}, "sites": [["K", "4c", 0.0109, 0.25, 0.2045], ["K", "4c", 0.326, 0.25, 0.9106], ["S", "4c", 0.267, 0.25, 0.5801], ["O", "4c", 0.2024, 0.25, 0.4415], ["O", "4c", 0.4632, 0.25, 0.5838], ["O", "8d", 0.1983, 0.0412, 0.6478]]}}, "values": {"volume_Å3_per_atom": 15.08, "density_g_per_cm3": 2.74, "formation_energy_eV_per_atom": -2.086, "band_gap_eV": 6.33, "least_direct_gap_eV": 6.33, "magnetic_order": "none"}, "measured": ["Measured at 296 K: a = 7.478 Å, b = 5.770 Å and c = 10.071 Å (Ojima et al., Acta Crystallographica B, 1995; COD 2101318). The relaxed volume is 2.8% smaller. In the measured cell, the relaxed fractional coordinates put every atom within 0.05 Å of its measured place."], "notes_on_the_results": {"notes": ["Relaxed K₂SO₄: space group Pnma, 28 atoms in the primitive cell, 15.08 Å³ per atom, 2.74 g/cm³", "Neighbours: K1 has 9 O at 2.69 to 3.08 Å. K2 has 10 O at 2.71 to 3.17 Å [1 more O at 3.37 Å]. S has 4 O (1 at 1.47 and 3 at 1.48 Å). O1 has 1 S at 1.48 Å and 5 K at 2.69 to 3.17 Å. O2 has 1 S at 1.47 Å and 4 K (1 at 2.71, 1 at 2.90 and 2 at 3.08 Å). O3 has 1 S at 1.48 Å and 5 K at 2.71 to 3.05 Å. The shortest K–S distance is 3.24 Å and K–K 3.71 Å.", "Formation energy: −2.086 eV per atom, from bcc K (space group Im-3m), orthorhombic S₈ (space group Fddd) and O₂ molecules.", "Magnetism: no moments survive from a start with parallel spins.", "Band gap (SCAN): 6.33 eV, direct, at Γ."]}, "run_times": {"this_calculation": ["VASP, SCAN single point (28 atoms, 12 k-points, spin-polarised, light settings): 6.4 min on 4 vCPUs (Intel Xeon).", "VASP, SCAN single point (28 atoms, 48 k-points): 3.3 min on 16 vCPUs (Intel Xeon).", "The learned potential PET-OMat, finite-difference Hessian to precondition DFT's relaxation (28 atoms): 9 s on 4 vCPUs (Intel Xeon).", "VASP, SCAN relaxation (28 atoms, 12 k-points, 9 steps): 11 min on 16 vCPUs (Intel Xeon).", "VASP, SCAN single point with band energies (28 atoms, 24 k-points, bands at 71 k-points): 11 min on 16 vCPUs (AMD EPYC).", "Together these used 7.3 vCPU-hours."]}}